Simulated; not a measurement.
{"formula": "SrCaZnF6", "space_group": "P-31c", "property": "electric field gradients and quadrupole couplings", "method": {"name": "r²SCAN", "program": "dft", "known_error": "In our tests on 74 crystals, 83 quadrupole couplings of various elements lay typically 10% from the measured ones, and within 25% four times in five, though small ones can be far off."}, "notes": ["The gradients are for atoms at rest. Vzz is the tensor's principal value of largest size. A coupling is the size of eQVzz/h, for the isotope's tabulated quadrupole moment Q (Stone, IAEA, INDC(NDS)-0833, 2021).", "The remaining notes are on the crystal's structure and ground state.", "The gap of a halide in r²SCAN is typically 25 to 35% too narrow, by our tests."], "structure": {"cell": {"a": 5.608, "c": 10.222}, "sites": [["Sr", "2b", 0, 0, 0], ["Ca", "2c", "1/3", "2/3", 0.25], ["Zn", "2d", "2/3", "1/3", 0.25], ["F", "12i", 0.028, 0.3667, 0.6395]], "relaxed_in": "r²SCAN", "starting_structure": "a calculated one from the Alexandria database"}, "values": {"sites": {"Sr": {"Vzz_1e21_V_per_m2": -0.46, "asymmetry": 0.0, "isotope": "87Sr", "quadrupole_coupling_size_MHz": 3.39, "highest_NQR_line_MHz": 0.566}, "Ca": {"Vzz_1e21_V_per_m2": 2.43, "asymmetry": 0.0, "isotope": "43Ca", "quadrupole_coupling_size_MHz": 2.4, "highest_NQR_line_MHz": 0.513}, "Zn": {"Vzz_1e21_V_per_m2": 0.62, "asymmetry": 0.0, "Vzz_axis": "along c", "isotope": "67Zn", "quadrupole_coupling_size_MHz": 1.81, "highest_NQR_line_MHz": 0.544}, "F": {"Vzz_1e21_V_per_m2": 4.81, "asymmetry": 0.49}}}, "ground_state": {"method": "r²SCAN", "program": "dft", "energy_above_hull_meV_per_atom": 72, "magnetic_order": "none"}, "run_times": {"this_property": ["r²SCAN single point with electric field gradients (18 atoms, 196 k-points): 14 s on 4 vCPUs (AMD EPYC)."]}}